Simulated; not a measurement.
{"formula": "WFe2Pt3", "space_group": "P4/mmm", "property": "magnetocrystalline anisotropy and orbital moments", "method": {"name": "r²SCAN with spin–orbit coupling, in the projected form, by second variation, summed by tetrahedra", "program": "dft", "known_error": "On 20 ferromagnetic metals in our tests, given their measured structures and orders, it had the measured easy direction for 16 and the anisotropy constant within a factor of two for 10, but another order can reverse its sign. r²SCAN has no unique form for spins that can tilt. On 60 random magnets with small cells, in the DFT code but with smearing, older PAW data and coarser k-meshes, the spin–orbit part in its multicollinear form, which we trust less, differed from the projected form's by a median of 21%, and had the other sign for 6. In the projected form, second variation came within 10% of self-consistent runs for 56 of the 58 of those that had both."}, "notes": ["These values belong to the calculated collinear order, which may well not be the real one, and another order would have others.", "The anisotropy is for 0 K, and includes the dipolar energy. We haven't tested the orbital moments against measurements.", "An element's sites are numbered as they come in the structure.", "The remaining notes are on the crystal's structure and ground state.", "r²SCAN puts the magnetic metals Cr, Fe and Co too low in energy beside many of their compounds, so one that has been made can seem unstable, most of all where that element is among its competing phases.", "r²SCAN can give a metal moments that are too large, or that the real one lacks, and can choose the wrong order."], "caution": "Some of these results are doubtful; see the notes after them.", "structure": {"cell": {"a": 2.734, "c": 11.526}, "sites": [["W", "1a", 0, 0, 0], ["Fe", "2g", 0, 0, 0.3392], ["Pt", "1d", 0.5, 0.5, 0.5], ["Pt", "2h", 0.5, 0.5, 0.1733]], "relaxed_in": "r²SCAN", "starting_structure": "a calculated one from the Alexandria database"}, "values": {"anisotropy_constant_MJ_per_m3": -0.48, "anisotropy_energy_meV_per_magnetic_atom": -0.13, "easy_plane_at_right_angles_to": "c", "direction_is_clear_of_the_k_point_error": true, "orbital_moments_μB": {"spins along c": {"Fe": 0.064, "Pt2": 0.031}, "spins along a": {"Fe": 0.053, "Pt2": 0.034}}}, "ground_state": {"method": "r²SCAN", "program": "dft", "energy_above_hull_meV_per_atom": 17, "magnetic_order": "antiferromagnetic"}, "notes_on_the_results": {"notes": ["In the calculated order, spins are parallel out to 2.73 Å, and opposed in all of the Fe–Fe pairs at 3.71 Å and in none at 3.87 Å. The real crystal's pattern can be another.", "Spin–orbit coupling is added to the collinear state by second variation. In r²SCAN the spin moments within atomic spheres are Fe ±3.30, Pt2 ±0.20 μB.", "The spins lie in the plane at right angles to c. Along c they cost 0.128 meV per magnetic atom more, so K = −0.48 MJ/m³, to within about 0.09 from the k-points and how they are summed.", "In meV per magnetic atom, the energy along a less that along c is made of +0.034 from spin–orbit coupling in second variation with smearing, +0.020 from removing the smearing and −0.183 from the dipolar fields between the atoms (without a sample's shape). Half the change in each element's spin–orbit energy is W −0.066, Fe −0.138, Pt +0.356. That splits what two elements cause together equally between them, and would add up to the first part if second order were exact. Here the shares add up to +0.152, which is far from it, so they are at best a rough guide to which element causes the anisotropy.", "Orbital moments are means over a site's atoms, projected on orthogonalised (Löwdin) atomic orbitals, in second variation, and positive where parallel to the atom's spin.", "The elements' parts add up to far more than the first part, as second order isn't enough, so second variation may be far off a self-consistent result.", "The dipolar part is summed over the spin density of the run without spin–orbit coupling. It leaves out each atom's field on itself, taking an atom to be all the points that lie nearest to it. With touching spheres as the atoms, it would be −0.182 meV per magnetic atom, in place of −0.183.", "In its projected form, r²SCAN sees the spin density only along the direction that is being tested, so a tilt of the spins away from that direction has no exchange field.", "By the DFT code's own check, second variation's spin–orbit part may be off even in sign, through terms of higher order in the coupling or too coarse a k-mesh.", "The finest k-mesh has 1,936 points. The directions' energies are summed on it by tetrahedra, which have no smearing but converge more slowly with the k-mesh. The density, the spin and orbital moments and the elements' shares have a Gaussian smearing of 0.1 eV. The PAW data and the cutoff, of 627 eV, are the defaults of the DFT code."]}, "run_times": {"this_property": ["r²SCAN single point (12 atoms, 242 k-points, spin-polarised): 69 s on 4 vCPUs (Intel Xeon).", "NumPy and SciPy, dipolar sum over the spin density: 13 s on 4 vCPUs (Intel Xeon).", "r²SCAN single point with force-theorem magnetic anisotropy, continued from the converged state, 2 runs (12 atoms, 242 k-points, spin-polarised): 4.6 min and 11 min (1,936-point k-mesh for the non-self-consistent bands) on 4 vCPUs (Intel Xeon).", "Together these used 69 vCPU-minutes."]}}